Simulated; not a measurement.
{"formula": "Sr2MgMoO6", "space_group": "I4/m", "property": "point defect", "of": {"defect": "Mo vacancy"}, "method": {"name": "r²SCAN supercell at one k-point, searched from several starting structures in PBEsol, corrected for its size, and set against HSE06's band edges", "program": "VASP 6.6.1, with our DFT code for the band edges and the permittivity, and pydefect 0.10.1 for the correction", "known_error": "This sort of defect wasn't checked systematically, but donors' levels deeper than 0.1 eV were 0.4 eV from measured ones on average, and anion vacancies' 0.6 eV; formation energies were 0.5 eV off for Schottky and Frenkel pairs, nearly all in halides, and a like calculation of neutral oxygen vacancies was 0.8 eV off."}, "notes": ["Charges from +4 to −6 were calculated, in a supercell of 60 atoms whose images lie 9.6 Å apart. There, at one mean-value k-point, away from Γ, VASP relaxed 85 defect structures with PBEsol, and then, with r²SCAN, the best at each charge that the defect held. A relaxation stops, often at its first step in the second functional, once it is predicted to gain under 4 meV more in the first or 8 meV in the second, and that gain is counted. One that runs out of steps may have up to 50 meV left. The size correction (after Kumagai and Oba) uses a static permittivity of 21 to 25 by axis.", "O₂ is taken as no richer than at 1000 K and 1 bar, and all else is at 0 K.", "The remaining notes are on the crystal's structure and ground state.", "A measured crystal that otherwise matches it is reported with a distortion to a lower symmetry, which the calculated one lacks.", "The gap in r²SCAN is typically 20 to 30% too narrow, by our tests."], "caution": "Some of these results are doubtful; see the notes after them.", "values": {"host_band_gap_eV": 3.54, "stable_charges": null, "transition_levels": [{"charges": "+4/+3", "above_valence_band_eV": 0.55, "below_conduction_band_eV": 2.99}, {"charges": "+3/+2", "above_valence_band_eV": 1.05, "below_conduction_band_eV": 2.49}, {"charges": "+2/-2", "above_valence_band_eV": null, "below_conduction_band_eV": null}, {"charges": "-2/-6", "above_valence_band_eV": null, "below_conduction_band_eV": null}], "formation_energy_with_fermi_level_at_valence_band_top_eV": {"+4": 1.5, "+3": 2.04, "+2": 3.1, "+1": 5.34, "0": 7.57, "-1": 9.45, "-2": 11.4, "-3": null, "-4": null, "-5": null, "-6": null}, "formation_energy_with_fermi_level_in_mid_gap_eV": 6.64, "growth_for_these_energies": {"favours_the_defect": "most", "chemical_potentials_from_elements_at_0_K_eV": {"Mo": -7.83}, "in_equilibrium_with": ["O₂ gas at 1000 K and 1 bar", "solid MgO from the Materials Project", "solid SrO from the Materials Project"]}, "opposite_growth": {"chemical_potentials_from_elements_at_0_K_eV": {"Mo": 0.0}, "in_equilibrium_with": ["elemental Mo"], "adds_to_formation_energy_eV": 7.83}, "unpaired_electrons": {"+4": 2, "+3": 1, "+2": 0, "-2": 0, "-6": null}, "capture_of_a_carrier": {"charge_before": -2, "captures": "hole", "zero_phonon_line_eV": 1.94, "relaxation_energy_eV": null, "mean_phonon_energy_meV": null, "huang_rhys_factor": null, "classical_barrier_to_nonradiative_capture_eV": null, "emission_peak_if_radiative_eV": null, "emission_width_at_300_K_eV": null}}, "structure": {"cell": {"a": 5.559, "c": 7.96}, "sites": [["Sr", "4d", 0, 0.5, 0.25], ["Mg", "2a", 0, 0, 0], ["Mo", "2b", 0, 0, 0.5], ["O", "4e", 0, 0, 0.259], ["O", "8h", 0.2239, 0.2946, 0]], "relaxed_in": "r²SCAN", "starting_structure": "a calculated one from the Materials Project"}, "ground_state": {"method": "r²SCAN", "program": "our DFT code", "energy_above_hull_meV_per_atom": 0, "magnetic_order": "none"}, "notes_on_the_results": {"notes": ["Aligned by the mean electrostatic potential, HSE06's valence-band top lies 0.73 eV below r²SCAN's, and its conduction-band bottom 0.24 eV above r²SCAN's, whose gap is 2.57 eV with the supercell's settings. Unless it is said below, a deep level stays put while those edges move, so its depth changes by that edge's shift.", "At a charge of −6, its 6 nearest O (at first 1.91 Å away) move about 0.25 Å outwards. At a charge of −2, one O atom nearby moves 1.5 Å towards the site, and then has 2 O at 1.46 to 1.49 Å. At a charge of +2, one O atom nearby moves 1.7 Å, and then has 2 O at 1.46 Å, while one other O atom moves 1.7 Å, and 6 atoms have between them formed 4 O–O bonds of 1.46 Å. At a charge of +3, with one unpaired electron and 95% of the atoms' spin on six O, one O atom nearby moves 2.0 Å, into the empty site, and then has 2 O at 1.41 Å, while one other O atom moves 2.0 Å, and 6 atoms have between them formed 4 O–O bonds of 1.41 Å. At a charge of +4, with two unpaired electrons and 63% of the atoms' spin on two O, one O atom nearby moves 1.6 Å, and then has 1 O at 1.30 Å, while 2 other O atoms move 1.3 to 1.4 Å, and 6 atoms have between them formed 3 O–O bonds of 1.30 Å.", "At a charge of 0 it or the atoms near it can rearrange, but the best such structure that was found misses being stable by 0.32 eV where it comes nearest: one O atom nearby moves 1.4 Å, and then has 2 O at 1.48 Å, while one other O atom moves 1.2 Å, and 5 atoms have between them formed 3 O–O bonds of 1.47 to 1.51 Å.", "At a charge of −2 the defect can capture a hole from the valence-band top, which frees 1.94 eV. The energy that the atoms then give to phonons is uncertain, since before they move the captured carrier may lie partly in a band, so it isn't given, and nor is what follows from it. Any error in HSE06's gap passes into these energies. This capture is at the level (−1/−2), 1.94 eV above the valence-band top and 1.60 eV below the conduction-band bottom. That isn't among the levels above, since the state at a charge of −1 misses being stable by 0.13 eV where it comes nearest. In that state, with one unpaired electron and 72% of the atoms' spin on two O, one O atom nearby moves 1.3 Å, and then has 1 O at 1.45 Å, while one other O atom moves 1.1 Å, and 4 atoms have between them formed 2 O–O bonds of 1.44 Å. The hole is taken from its band's edge, though by this method it first traps itself in this crystal, by 0.55 eV, which would lower the zero-phonon line by as much.", "At a charge of +4, +1 and 0 at least one starting structure didn't settle, or rearranged the whole cell, and is left out. At a charge of −4 or above, the vacancy's holes can bond the anions around it in many ways. So further starting structures brought those anions together, or moved one towards the empty site. The most promising new structures, if any, were also relaxed in r²SCAN, and count where it finds them clearly lower. A still lower one isn't ruled out. At a charge of −6 the correction for the cell's size is 5.8 eV. It takes the charge as a point, and hasn't been tested here at so high a charge, so what rests on that state is less sure than usual.", "With the Fermi level at the conduction-band bottom, Mg on Mo's site and a distant vacancy of Mg together may cost less, so there this vacancy may turn into such a pair.", "The size correction reaches 5.8 eV, so the energy at a charge of −3, −4, −5 and −6 is less sure. The level (+4/+3) lies inside r²SCAN's own valence band, and would leave the gap if it moved with that edge to HSE06's. By this method, the last hole at a charge of +4 is bound hardly more deeply, if at all, than one that traps itself in the perfect crystal, which gains 0.55 eV with its self-interaction avoided. So it may belong or pass to the host, and that charge may not be stable. Each charge's spin was chosen at a k-point that splits degenerate levels, and in PBEsol unless another came close there, so a higher one may be the true one. Only the nearest neighbours are listed, so longer bonds may be left out. In such a compound of Mo, HSE06's gap may be too wide as well as too narrow, and the levels' depths err with it. The edges' error also passes into the formation energies of charged states, and of those with a shallow or localised carrier.", "Separate calculations, on this crystal or similar ones, suggest that, at a charge of −3, −4, −5 or −6, the vacancy may have a lower structure than this search found, in which an atom of another element has left its own site for the empty one. So the values that this is estimated to change most aren't given, and others may be off by some tenths of an eV. The other values and notes are for the structures that were found, which may persist behind a barrier that wasn't calculated."]}, "run_times": {"this_property": ["Our DFT code, r²SCAN single point (10 atoms, 4×4×4 k-mesh): 7 s on 4 vCPUs (AMD EPYC).", "Our DFT code, HSE06 single point with band energies (10 atoms, 4×4×4 k-mesh, bands at 3 k-points): 27 s on 16 vCPUs (AMD EPYC).", "Our DFT code, r²SCAN single point with band energies (10 atoms, 6×6×6 k-mesh, bands at 4 k-points): 8 s on 4 vCPUs (AMD EPYC).", "Our DFT code, r²SCAN DFPT Γ-point phonons, permittivity and Born charges with their ground state (10 atoms, 5×5×5 k-mesh, further k-points of its own for the field's response): 13 s on 16 vCPUs (AMD EPYC).", "pydefect, finite-size charge corrections, 102 runs: 2 to 5 s each on 4 vCPUs, summing to 4.2 min.", "Its runs, timed or not, include those on the perfect crystal, and any on an element, but not those behind its hull of competing phases."]}}